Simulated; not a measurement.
{"formula": "Ba2MgPuO6", "space_group": "Fm-3m", "property": "Bader charges", "method": {"name": "r²SCAN+U (U = 1 eV on Pu), with Bader's analysis of the density", "program": "our DFT code", "known_error": "In our tests on over 100 crystals, our DFT code's and VASP's mean charges of an element differed by 0.01 e in the median, and by about 0.3 e at most, in perchlorates, where our DFT code's match a calculation with all the electrons."}, "notes": ["A Bader charge is not an oxidation state: in a salt it's usually smaller, and in an alloy it also counts how the atoms share the space.", "Our own script averages the atoms' charges, and gives any maximum of the density on a bond between two like atoms of a non-metal or metalloid to those atoms.", "The values leave out spin–orbit coupling.", "The remaining notes are on the crystal's structure and ground state.", "With spin–orbit coupling a gap in r²SCAN+U is usually too narrow, so it needn't be nearer the real one than the gap without.", "r²SCAN+U can choose the wrong magnetic order, or give one to a crystal that really has none."], "caution": "The crystal's structure or ground state is in some doubt; see the notes after the results.", "structure": {"cell": {"a": 8.347}, "sites": [["Ba", "8c", 0.25, 0.25, 0.25], ["Mg", "4a", 0, 0, 0], ["Pu", "4b", 0.5, 0.5, 0.5], ["O", "24e", 0.2527, 0, 0]], "relaxed_in": "r²SCAN+U (U = 1 eV on Pu)", "starting_structure": "a calculated one from the Alexandria database"}, "values": {"mean_charges_e": {"Ba": 1.59, "Mg": 1.76, "Pu": 2.6, "O": -1.26}, "mean_basin_volumes_Å3": {"Ba": 22.4, "Mg": 4.7, "Pu": 13.2, "O": 13.8}}, "ground_state": {"method": "r²SCAN+U", "program": "our DFT code", "energy_above_hull_meV_per_atom": 0, "magnetic_order": "antiferromagnetic"}, "notes_on_the_results": {"notes": ["The remaining notes are on the crystal's structure and ground state.", "The ground state's moments on plutonium are the spins alone, without the orbital moments that spin–orbit coupling brings. The real moments on plutonium, and their order, may be quite different, or they may vanish.", "An order of the f orbitals strains the crystal by up to 0.4%, which is averaged out in the structure that is given."]}, "run_times": {"this_property": ["Our DFT code, r²SCAN+U single point with Bader charges (20 atoms, 160 k-points, spin-polarised): 41 s on 16 vCPUs (AMD EPYC)."]}}